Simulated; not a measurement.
{"formula": "Sr2Pd2Al", "space_group": "Fdd2", "property": "optical response and colour of a metal", "method": {"name": "r²SCAN", "program": "dft", "known_error": "In our tests on 21 metals, its reflectance near 633 nm missed the measured one by 4 percentage points in the median, but by 19 to 28 in copper, TiN and AuAl₂, and in an earlier test by 38 in VN."}, "notes": ["The spectrum is that of independent particles, without local fields or spin–orbit coupling. The free electrons' damping isn't calculated, but taken as 0.1 eV. The transitions between bands are smeared by 0.1 eV, and their lifetimes, which would smooth peaks and dips, are left out.", "A reflectance is a flat surface's at normal incidence, and the colour is that of its mirror reflection in daylight. They and ε are means over polarisations. The film is free-standing and has that mean ε, and the sunlight is AM1.5G. The sphere is far smaller than the wavelength, and a value for a range is a mean over photon energy.", "The lowest plasmon is taken as the first energy at which ε₁ rises through zero with an ε₂ under 2, or under 5 if that zero is sharp. The strongest peak of energy loss can lie far higher."], "values": {"unscreened_plasma_energy_of_free_electrons_eV": 2.48, "least_unscreened_plasma_energy_over_polarisations_eV": 1.95, "polarisation_of_plasmon_and_onset": "along b", "lowest_plasmon_eV": 7.34, "interband_onset_eV": null, "reflectance_percent": {"450 nm": 44, "550 nm": 59, "633 nm": 62, "650 nm": 62}, "permittivity_at_633_nm": {"ε1": -7.8, "ε2": 12}, "interband_ε2": {"0.5 eV": 70, "0.75 eV": 57, "1 eV": 36, "1.25 eV": 28, "1.5 eV": 19, "2 eV": 11, "3 eV": 6.0, "5 eV": 4.2}, "plasmonic_quality_−ε1/ε2_at_633_nm": 0.67, "colour_CIELAB": {"L*": 81, "a*": -1, "b*": 14, "C*": 14}, "sunlight_absorbed_by_an_opaque_piece_percent": 39, "daylight_through_a_10_nm_film_percent": 42, "width_of_hyperbolic_range_eV": 0.0, "absorption_of_a_small_sphere_in_water_um2_per_um3": {"400 to 700 nm": 33, "700 to 1350 nm": 5.5}, "mean_interband_ε2_from_800_to_2500_nm": 40}, "structure": {"cell": {"a": 10.397, "b": 15.705, "c": 6.043}, "sites": [["Sr", "16b", 0.0819, 0.2008, 0], ["Pd", "16b", 0.0898, 0.1283, 0.4913], ["Al", "8a", 0, 0, 0.2783]], "relaxed_in": "r²SCAN", "starting_structure": "a measured one from the Crystallography Open Database"}, "ground_state": {"method": "r²SCAN", "program": "dft", "energy_above_hull_meV_per_atom": 0, "magnetic_order": "none"}, "notes_on_the_results": {"notes": ["The free electrons' plasma energy is 2.48 eV (2.4 along a, 3.0 along b and 2.0 along c). The plasmon is given for light polarised along b, where the crystal conducts best. With the transitions between bands, the lowest plasmon lies at 7.34 eV, where that polarisation's ε₁ rises through zero and ε₂, with the free electrons' part, is 1.6. By axis, the lowest plasmons are: 7.03 eV (a zero at 0.27 eV is too damped) along a, 7.34 eV along b and 7.07 eV (a zero at 0.34 eV is too damped) along c.", "For light polarised along b, the ε₂ of the transitions between bands is already over 1 at 0.3 eV, the lowest energy that is looked at, so no onset is given. A clear window, in which it stays under 1 just above the plasmon, is looked for only where the plasmon lies under 5 eV.", "At 633 nm, by axis, ε is −6.0 + 13i along a, −12 + 9.8i along b and −5.5 + 13i along c. Depending on the polarisation, it reflects 58% along a, 72% along b and 57% along c, a contrast of 15 points.", "The absorption of a small sphere of it in water has no strong, clear peak between 0.5 and 5 eV, but rises to 83 μm² per μm³ by 5 eV. The sphere's plasmon needs ε₁ near −3.5 and a small ε₂.", "From 2.73 eV to 4.31 eV, ε₁ is negative for one polarisation and positive for another, and that is the widest of several such stretches. But to count as hyperbolic it has to be larger in size than ε₂ in both, and no such range is 0.05 eV wide. Within that stretch it comes nearest at 3.88 eV, where ε is −1.0 + 4.6i along a, −1.3 + 4.1i along b and 1.6 + 6.0i along c."]}, "run_times": {"this_property": ["r²SCAN single point with independent-particle optics (10 atoms, 245 k-points, 109 empty bands): 16 min on 4 vCPUs (AMD EPYC)."]}}